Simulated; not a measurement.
{"film": "amorphous In–Ga–Zn oxide (In:Ga:Zn = 5:1:3)", "defect": "an oxygen vacancy", "method": "Plane-wave PAW DFT in our DFT code, at the one k-point (¼, ¼, ¼) and at the film's own fixed lattice. r²SCAN found the structures, with the middle of a smooth cutoff at 330 eV in the searches and then at 540 eV. HSE06, DD-PBE0 and HISS are single points at those structures, at 510 eV. DD-PBE0 has 1/ε∞ = 0.255 of exact exchange, by the film's calculated ε∞, and HISS is a double range-separated hybrid. An even number of electrons was relaxed without spin, and then tested for a lower magnetic state in r²SCAN, but in the hybrids only at saddles with a narrow gap. \"HSE06, relaxed\" is no single point, but has each structure converged again in HSE06. At each charge DFT relaxed starting structures about the site, and for a full shell that stayed there a learned potential proposed more. The lowest form at the site was taken, which needn't be the lowest in the cell. Where hops were searched, it then settled, step by step, into any lower minimum that it reaches with its electrons kept, either over less than 0.2 eV or, if that minimum is no hop away, by a way no higher than its lowest hop. Values are for the settled form unless they say otherwise. A vacancy lies at that O site of the perfect film which is left over when all O are matched to those by the least movement, so it can move while trapped electrons stay on some of the same metals. An ionised one often settles at another site, and its main level then includes that move. Annealing, which wasn't done, would let an ionised one find lower sites and the glass close up further about it, and so raise its levels. A formation energy has the Fermi level at the conduction edge, counts O from ½O₂ and H from ½H₂ at rest, and has Kumagai and Oba's correction for a charge's images. A level (q/q′) is the Fermi level at which those charges tie. Levels are counted from the same method's conduction edge in the perfect cell, with its atoms at rest, so a negative one is in the gap and a positive one in the band. A hop moves an O or H by over 1.5 Å to another site, or changes what an H is bonded to. It keeps any trapped electrons at every minimum and saddle on its way, and in r²SCAN has a barrier back of at least 0.15 eV. Its barrier is r²SCAN's highest saddle over the start, with no zero-point energy or correction for images. Where it has several, those within 0.1 eV of that one were tested too, and some lower ones, as where its prefactor is large. Its rate adds the waiting time over any of them that lengthens the wait by a quarter or more in some method. An untested one may still be the slowest. A rate is along that one way, and counts no time in any minimum but the start. A hop's end may fall further. A single hop may be undone, so these aren't the activation energies of diffusion. Rates are from harmonic transition-state theory with quantum modes and no thermal expansion, times Skodje and Truhlar's tunnelling factor for a parabolic barrier. A prefactor is one saddle's rate divided by exp(−barrier/kT), so it includes the zero-point energy, which the barrier leaves out. Every method's rate has r²SCAN's prefactor, in which any other mode within 15 cm⁻¹ of zero counts as 15. A site that has no such form, as one that traps nothing, has no value. A hop is a site's lowest of its sort in r²SCAN, even where the defect would sooner ionise. A site has no value where none of that sort was converged, and may have none where its search suggests a lower one, so those that have one needn't be typical. Nor has it one in a method in which the hop is shallow, with a filled level at its start or a counted saddle over the conduction edge or within 0.3 eV of it. Two sites of a cell that give the same values, as where they lead to one form, count once. Each quantity is over the sites that have it in all the methods shown, and a method that lacks over a fifth of its sites isn't shown. Sites are grouped by the metals about the vacant site, the hydroxyl's O or the hydride, and for a level about the O that was taken out.", "film's_making": "The film is modelled by 6 cubic, periodic and stoichiometric cells of 168 atoms, with no surface and no hydrogen of their own. A learned potential cooled each from a melt, at 10 K/ps from 1,900 to 700 K, at no pressure. 2 more of this film's cells were dropped for beginning to crystallise. r²SCAN relaxed the cells to zero pressure, though a cube keeps a shear stress of about 1 GPa, and aged them: it put a vacancy (neutral, and +2) or a proton at each O, or a hydride beside each metal atom, relaxed, undid that and relaxed again, and kept any form that was over 0.04 eV lower with no O–O or metal–metal bond. A wider search can still find lower ones. A sputtered or ALD film isn't made so, and its structure may differ.", "known_errors": {"levels": "At 34 sites r²SCAN's search was repeated with twice the effort and another seed. Of their 60 forms, 49 kept their energy within 0.05 eV. Seven came out lower, by up to 0.4 eV (about 30% of r²SCAN's gap), and four higher, by up to 0.75. Forms in five compositions were relaxed again in cells eight times as large, in r²SCAN at the lower cutoff and with no new search. Some bare vacancies then gave their electrons to the band, and fell by 0.4 to 1.5 eV (30% of r²SCAN's gap or more), so the small cell can hold forms that a film wouldn't. They were all three neutral ones whose filled level lay within 0.3 eV of the conduction edge, three of 13 from there to 0.7, and seven of nine at +1 within 0.6, but none of 13 deeper forms. With electrons kept at the defect, 39 levels moved by 0.05 eV (root mean square; 4% of that gap), and 81 formation energies by 0.06, but 20 others, in which more than five atoms move over 0.5 Å, by 0.18 (15%). At the same structures, 16 r²SCAN levels differed in VASP by 0.04 eV, and 40 formation energies by 0.07 (root mean squares; 3 and 5% of the gap). From each method's conduction edge, 29 levels lay on average 0.57 eV higher in r²SCAN than in the RPA with G₀W₀'s edge, and 0.40 higher in HSE06 (19 and 14% of G₀W₀'s gap). DD-PBE0's and HISS's differed from the RPA's by 2 and 5% of it (root mean squares), though their gaps are 17% wider. Where the ionised vacancy barely stays at its site, how far it settles depends on the search. ", "hops": "At 34 sites r²SCAN's search was repeated with twice the effort and another seed. Of their 50 lowest barriers, 37 stayed within 0.05 eV. The rest moved by a median of 24%, and three several-fold, mostly as the defect began in another form. At the full cutoff and with opposite finite differences, 12 hops' r²SCAN prefactors moved by 0.08 of a decade (root mean square; 20%), but the harmonic approximation itself wasn't tested. Converged again in cells eight times as large, in r²SCAN at the lower cutoff, 61 barriers moved by 0.10 eV (root mean square; 12% of their mean), and most where the defect rearranges the film widely. Nine more had saddles whose filled level lay over r²SCAN's conduction edge or within 0.3 eV of it, and at least four of those ionised. Even with their electrons kept at the defect, the nine fell by 25% on average (17% in HSE06 at those structures), and two by over 75%. At the same structures, 31 r²SCAN barriers differed in VASP by 0.05 eV (root mean square; 6%). Against the RPA at the same structures, 36 barriers of defects with H were on average 12% lower in r²SCAN, and 7 to 8% in HSE06 and DD-PBE0, while HISS's scattered by 12%. For 24 of bare vacancies, the root mean square difference was 5% in HSE06 and DD-PBE0, 10% in r²SCAN and 14% in HISS. "}, "lab_check": {"levels": "We found no measured thermodynamic level or formation energy of this defect in an amorphous film, so those and their trends with composition are unchecked. In crystalline ZnO, each method makes the vacancy deep, with no stable +1 charge, as is observed. Its filled level's depth there was 32% (1.0 eV) less than its absorption peak's energy in HSE06, which misses our bar of 0.8 eV, and 9 to 11% less in DD-PBE0 and HISS. With no bar set, 53 neutral vacancies' filled levels in amorphous InGaZnO₄ were compared with the mean optical depths of states in two sorts of transistor, which were put down to vacancies only by comparison with DFT. On average HSE06's were 17 and 31% too shallow, DD-PBE0's 36 and 13% too deep, and HISS's within 15%. HSE06's gap of amorphous InGaZnO₄ is 21% under measured ones, and DD-PBE0's and HISS's are 8 to 9% over.", "hops": "We found no measured barrier or rate that is known to be this defect's, so these values are unchecked. Models of films' anneals and transistors' drift that were built on like calculations have missed their tests against measurements."}, "density_g/cm³": 6.31, "sites": "24 in 6 cells, each chosen at random, apart from its cell's others", "of_which_are_in_a_lower_form_of_their_cell,_to_which_the_defect_led,_and_needn't_be_typical": 2, "mean_gap_eV": {"r²SCAN": 1.07, "HSE06": 2.13, "DD-PBE0": 2.87, "HISS": 3.05, "HSE06, relaxed": 2.18}, "sites_that_trap_no_further_electrons_in_r²SCAN,_which_alone_searched_them": 2, "other_sites_by_their_stable_charge_at_the_conduction_edge,_before_any_hop": {"r²SCAN": {"+2": 21}, "HSE06": {"+2": 20, "0": 1}, "DD-PBE0": {"+2": 12, "0": 9}, "HISS": {"+2": 11, "0": 10}, "HSE06, relaxed": {"+2": 16, "0": 1}}, "sites_whose_lowest_way_out_found_in_r²SCAN_is_to_ionise,_by_charge": {"0": 20}, "the level (+2/0) from the conduction edge, in eV": {"sites": 17, "mean": {"r²SCAN": 0.58, "HSE06": 0.39, "DD-PBE0": 0.08, "HISS": 0.08, "HSE06, relaxed": 0.35}, "standard_deviation": {"r²SCAN": 0.26, "HSE06": 0.27, "DD-PBE0": 0.28, "HISS": 0.33, "HSE06, relaxed": 0.27}, "least": {"r²SCAN": 0.23, "HSE06": -0.02, "DD-PBE0": -0.34, "HISS": -0.42, "HSE06, relaxed": -0.04}, "most": {"r²SCAN": 1.15, "HSE06": 1.05, "DD-PBE0": 0.74, "HISS": 0.92, "HSE06, relaxed": 0.99}, "HSE06's_mean_by_the_metals": {"In2GaZn": "0.41 at 3 sites", "In3Zn": "0.44 at 4 sites", "In4": "0.52 at 3 sites"}, "note": "It leaves out the 2 at which r²SCAN traps nothing, and so is probably too deep for the film as a whole. At 4 of those 17 sites it rests on a form that is shallow in r²SCAN, with a filled level over the conduction edge or within 0.3 eV of it, and half or more of such forms ionised in a larger cell."}, "the level (+2/0) from the conduction edge once each charge has made the most downhill of its lowest few hops, if any, in eV": {"sites": 21, "mean": {"r²SCAN": 0.82, "HSE06": 0.64, "DD-PBE0": 0.33, "HISS": 0.34}, "standard_deviation": {"r²SCAN": 0.23, "HSE06": 0.26, "DD-PBE0": 0.27, "HISS": 0.32}, "least": {"r²SCAN": 0.37, "HSE06": 0.03, "DD-PBE0": -0.29, "HISS": -0.45}, "most": {"r²SCAN": 1.21, "HSE06": 1.08, "DD-PBE0": 0.76, "HISS": 0.83}, "HSE06's_mean_by_the_metals": {"In2GaZn": "0.54 at 4 sites", "In2Zn2": "0.65 at 4 sites", "In3Zn": "0.66 at 4 sites", "In4": "0.41 at 3 sites"}, "note": "It leaves out the 2 at which r²SCAN traps nothing, and so is probably too deep for the film as a whole. At 5 of those 21 sites it rests on a form that is shallow in r²SCAN, with a filled level over the conduction edge or within 0.3 eV of it, and half or more of such forms ionised in a larger cell."}, "the level (+2/0) from the conduction edge with both charges at the chosen site, before any settling elsewhere, in eV": {"sites": 19, "mean": {"r²SCAN": 0.41, "HSE06": 0.22, "DD-PBE0": -0.1, "HISS": -0.1}, "standard_deviation": {"r²SCAN": 0.23, "HSE06": 0.23, "DD-PBE0": 0.23, "HISS": 0.28}, "least": {"r²SCAN": -0.03, "HSE06": -0.21, "DD-PBE0": -0.53, "HISS": -0.54}, "most": {"r²SCAN": 0.84, "HSE06": 0.72, "DD-PBE0": 0.42, "HISS": 0.52}, "HSE06's_mean_by_the_metals": {"In2GaZn": "0.17 at 3 sites", "In2Zn2": "0.33 at 4 sites", "In3Zn": "0.20 at 3 sites", "In4": "-0.03 at 3 sites"}, "note": "It leaves out the 2 at which r²SCAN traps nothing, and so is probably too deep for the film as a whole. At 5 of those 19 sites it rests on a form that is shallow in r²SCAN, with a filled level over the conduction edge or within 0.3 eV of it, and half or more of such forms ionised in a larger cell."}, "the formation energy at charge +2, in eV": {"sites": 23, "mean": {"r²SCAN": 2.32, "HSE06": 2.46, "DD-PBE0": 3.13, "HISS": 3.54, "HSE06, relaxed": 2.54}, "standard_deviation": {"r²SCAN": 0.59, "HSE06": 0.62, "DD-PBE0": 0.62, "HISS": 0.66, "HSE06, relaxed": 0.62}, "least": {"r²SCAN": 1.21, "HSE06": 1.16, "DD-PBE0": 1.83, "HISS": 2.12, "HSE06, relaxed": 1.25}, "most": {"r²SCAN": 3.63, "HSE06": 3.74, "DD-PBE0": 4.39, "HISS": 4.75, "HSE06, relaxed": 3.8}, "HSE06's_mean_by_the_metals": {"In2Zn2": "2.30 at 6 sites", "In3Zn": "2.37 at 4 sites"}}, "the formation energy at charge 0, in eV": {"sites": 18, "mean": {"r²SCAN": 3.64, "HSE06": 3.43, "DD-PBE0": 3.46, "HISS": 3.9, "HSE06, relaxed": 3.43}, "standard_deviation": {"r²SCAN": 0.35, "HSE06": 0.36, "DD-PBE0": 0.36, "HISS": 0.37, "HSE06, relaxed": 0.37}, "least": {"r²SCAN": 2.99, "HSE06": 2.75, "DD-PBE0": 2.78, "HISS": 3.2, "HSE06, relaxed": 2.77}, "most": {"r²SCAN": 4.38, "HSE06": 4.24, "DD-PBE0": 4.27, "HISS": 4.74, "HSE06, relaxed": 4.25}, "HSE06's_mean_by_the_metals": {"In2GaZn": "3.61 at 4 sites", "In3Zn": "3.31 at 4 sites", "In4": "3.37 at 3 sites"}, "note": "At 4 of those 18 sites it rests on a form that is shallow in r²SCAN, with a filled level over the conduction edge or within 0.3 eV of it, and half or more of such forms ionised in a larger cell."}, "the trapped electrons' Kohn–Sham level, where it's the highest filled one, at charge 0, from the conduction edge, in eV": {"sites": 18, "mean": {"r²SCAN": -0.48, "HSE06": -1.02, "DD-PBE0": -1.7, "HISS": -1.5, "HSE06, relaxed": -1.11}, "standard_deviation": {"r²SCAN": 0.24, "HSE06": 0.31, "DD-PBE0": 0.32, "HISS": 0.38, "HSE06, relaxed": 0.27}, "least": {"r²SCAN": -1.02, "HSE06": -1.68, "DD-PBE0": -2.38, "HISS": -2.29, "HSE06, relaxed": -1.66}, "most": {"r²SCAN": -0.07, "HSE06": -0.45, "DD-PBE0": -1.1, "HISS": -0.78, "HSE06, relaxed": -0.61}, "HSE06's_mean_by_the_metals": {"In2GaZn": "-1.07 at 4 sites", "In3Zn": "-0.89 at 4 sites", "In4": "-0.87 at 3 sites"}, "note": "It leaves out any site whose level is buried in the valence band in one of these methods, and so may be too shallow. At 4 of those 18 sites it rests on a form that is shallow in r²SCAN, with a filled level over the conduction edge or within 0.3 eV of it, and half or more of such forms ionised in a larger cell."}, "the barrier of the lowest hop found at charge +2 (the vacancy moves), in eV": {"sites": 21, "mean": {"r²SCAN": 0.68, "HSE06": 0.7, "DD-PBE0": 0.7, "HISS": 0.72, "HSE06, relaxed": 0.7}, "standard_deviation": {"r²SCAN": 0.31, "HSE06": 0.35, "DD-PBE0": 0.35, "HISS": 0.43, "HSE06, relaxed": 0.35}, "least": {"r²SCAN": 0.29, "HISS": 0.02, "HSE06, relaxed": 0.2}, "most": {"r²SCAN": 1.37, "HSE06": 1.57, "DD-PBE0": 1.59, "HISS": 1.93, "HSE06, relaxed": 1.58}, "HSE06's_mean_by_the_metals": {"In2Zn2": "0.73 at 5 sites", "In3Zn": "0.72 at 4 sites"}}, "log10 of the rate per second of the lowest hop found at charge +2 (the vacancy moves), at 100 °C": {"sites": 21, "mean": {"r²SCAN": 3.6, "HSE06": 3.4, "DD-PBE0": 3.3, "HISS": 2.9, "HSE06, relaxed": 3.3}, "standard_deviation": {"r²SCAN": 4.0, "HSE06": 4.4, "DD-PBE0": 4.5, "HISS": 5.2, "HSE06, relaxed": 4.4}}, "log10 of the rate per second of the lowest hop found at charge +2 (the vacancy moves), at 250 °C": {"sites": 21, "mean": {"r²SCAN": 6.2, "HSE06": 6.1, "DD-PBE0": 6.0, "HISS": 5.8, "HSE06, relaxed": 6.0}, "standard_deviation": {"r²SCAN": 2.9, "HSE06": 3.1, "DD-PBE0": 3.2, "HISS": 3.7, "HSE06, relaxed": 3.1}}, "log10 of the rate per second of the lowest hop found at charge +2 (the vacancy moves), at 400 °C": {"sites": 21, "mean": {"r²SCAN": 7.7, "HSE06": 7.5, "DD-PBE0": 7.5, "HISS": 7.4, "HSE06, relaxed": 7.5}, "standard_deviation": {"r²SCAN": 2.2, "HSE06": 2.4, "DD-PBE0": 2.4, "HISS": 2.8, "HSE06, relaxed": 2.4}}, "the barrier of the lowest hop found at charge 0 (the vacancy moves), in eV": {"sites": 15, "mean": {"DD-PBE0": 1.8}, "standard_deviation": {"DD-PBE0": 0.46}, "least": {"DD-PBE0": 0.71}, "most": {"DD-PBE0": 2.43}, "note": "In r²SCAN the defect would probably ionise first at 14 of them, and the hop is shallow at 14 of them, where a larger cell would probably lower its barrier."}, "log10 of the rate per second of the lowest hop found at charge 0 (the vacancy moves), at 100 °C": {"sites": 15, "mean": {"DD-PBE0": -10.3}, "standard_deviation": {"DD-PBE0": 6.3}}, "log10 of the rate per second of the lowest hop found at charge 0 (the vacancy moves), at 250 °C": {"sites": 15, "mean": {"DD-PBE0": -3.4}, "standard_deviation": {"DD-PBE0": 4.5}}, "log10 of the rate per second of the lowest hop found at charge 0 (the vacancy moves), at 400 °C": {"sites": 15, "mean": {"DD-PBE0": 0.4}, "standard_deviation": {"DD-PBE0": 3.4}}}